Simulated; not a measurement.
{"formula": "SrGeTeO6", "space_group": "P312", "property": "point defect", "of": {"defect": "Ge on Te's site"}, "method": {"name": "r²SCAN supercell at one k-point, searched from several starting structures in PBEsol, relaxed in VASP, given its energies by single points in our DFT code, corrected for its size, and set against HSE06's band edges", "program": "VASP 6.6.1 for the supercells' structures, with our DFT code for their energies, our DFT code for the band edges and the permittivity, and pydefect 0.10.1 for the correction", "known_error": "This sort of defect wasn't checked systematically, but donors' levels deeper than 0.1 eV were 0.4 eV from measured ones on average, and anion vacancies' 0.6 eV, and localised holes were up to 0.8 eV too deep; formation energies were 0.5 eV off for Schottky and Frenkel pairs, nearly all in halides, and a like calculation of neutral oxygen vacancies was 0.8 eV off. All those tests but the oxygen vacancies' had VASP's energies for the supercells, and not our DFT code's. The cells weren't relaxed again in our DFT code, which would usually change the energies only slightly. A capture's relaxation and emission peak are more sensitive to that."}, "notes": ["Charges from +2 to −2 were calculated, in a supercell of 72 atoms whose images lie 10.2 Å apart. There, at one mean-value k-point, away from Γ, VASP relaxed 18 defect structures with PBEsol, and then, with r²SCAN, the best at each charge that the defect held. A relaxation stops, often at its first step in the second functional, once it is predicted to gain under 4 meV more in the first or 8 meV in the second, and that gain is counted. One that runs out of steps may have up to 50 meV left. The size correction (after Kumagai and Oba) uses a static permittivity of 6.9 to 10.1 by axis.", "Each charge's spin was chosen at a k-point that splits degenerate levels, and in PBEsol unless another came close there, so a higher one may be the true one. Only the nearest neighbours are listed, so longer bonds may be left out. HSE06 often makes so wide a gap too narrow, by a few tenths of an eV or, in the widest, by over 2 eV, so levels may lie further from one edge or both than is given, and one just inside the true gap may be missed. The edges' error also passes into the formation energies of charged states, and of those with a shallow or localised carrier.", "The remaining notes are on the crystal's structure and ground state.", "The gap in r²SCAN is typically 20 to 30% too narrow, by our tests."], "caution": "Some of these results are doubtful; see the notes after them.", "structure": {"cell": {"a": 5.079, "c": 5.442}, "sites": [["Sr", "1a", 0, 0, 0], ["Ge", "1d", "1/3", "2/3", 0.5], ["Te", "1f", "2/3", "1/3", 0.5], ["O", "6l", 0.004, 0.3823, 0.6977]], "relaxed_in": "r²SCAN", "starting_structure": "a measured one from the Crystallography Open Database"}, "values": {"host_band_gap_eV": 5.13, "stable_charges": [0, -1, -2], "further_charges_may_be_stable": true, "transition_levels": [{"charges": "0/-1", "above_valence_band_eV": null, "below_conduction_band_eV": null}, {"charges": "-1/-2", "above_valence_band_eV": 2.91, "below_conduction_band_eV": 2.22, "kind": "hole localised at the defect"}], "formation_energy_with_fermi_level_at_valence_band_top_eV": {"0": null, "-1": 5.09, "-2": 8.0}, "formation_energy_with_fermi_level_in_mid_gap_eV": 2.53, "growth_for_these_energies": {"favours_the_defect": "most", "chemical_potentials_from_elements_at_0_K_eV": {"Ge": -3.29, "Te": -1.84}, "in_equilibrium_with": ["O₂ gas at 1000 K and 1 bar", "solid SrGeO₃ from the Materials Project", "solid SrGe₄O₉ from the Materials Project"]}, "opposite_growth": {"chemical_potentials_from_elements_at_0_K_eV": {"Ge": -3.77, "Te": -1.11}, "in_equilibrium_with": ["solid SrTeO₄ from the Materials Project", "solid SrTe₃O₈ from the Materials Project"], "adds_to_formation_energy_eV": 1.22}, "unpaired_electrons": {"0": 2, "-1": 1, "-2": 0}, "capture_of_a_carrier": {"charge_before": -1, "captures": "electron", "zero_phonon_line_eV": 2.22, "relaxation_energy_eV": 1.28, "mean_phonon_energy_meV": 54, "huang_rhys_factor": 23.6, "classical_barrier_to_nonradiative_capture_eV": 0.17, "emission_peak_if_radiative_eV": 0.94, "emission_width_at_300_K_eV": 0.7}}, "ground_state": {"method": "r²SCAN", "program": "our DFT code", "energy_above_hull_meV_per_atom": 0, "magnetic_order": "none"}, "notes_on_the_results": {"notes": ["Aligned by the mean electrostatic potential, HSE06's valence-band top lies 0.84 eV below r²SCAN's, and its conduction-band bottom 0.33 eV above r²SCAN's, whose gap is 3.96 eV with the supercell's settings. These values leave out spin–orbit coupling, which hardly changes the ground state's gap. Unless it is said below, a deep level stays put while those edges move, so its depth changes by that edge's shift.", "The formation energies and levels are from single points in our DFT code with r²SCAN, at the same k-point, on the structures that VASP relaxed: the perfect cell's and the defect's at charges of +2, +1, 0, −1 and −2, and also as the trapped hole distorts it. The elements' energies are our DFT code's too, as the chemical potentials are. The structures, the spins, the orbitals that decide which states count and the relaxation that follows a capture are VASP's. So are r²SCAN's own gap and band edges above, and the energy by which the perfect crystal traps a carrier, which therefore compares only roughly with the energies here.", "At the level (−1/−2) the hole is localised on a single O (one with 2 Ge and 1 Sr neighbours). Its energy is taken from the orbital that it empties, in the distorted cell with that orbital filled, since r²SCAN would spread it out, and moves with the valence-band top from r²SCAN to HSE06.", "At a charge of −2, it has 6 O at 1.91 Å, where Te had 6 O at 1.93 Å. At a charge of 0, with two unpaired electrons and 90% of the atoms' spin on six O, it has 6 O at 1.89 Å, where Te had 6 O at 1.93 Å. At a charge of +1, with three unpaired electrons and 86% of the atoms' spin on six O, it has 6 O at 1.88 Å, where Te had 6 O at 1.93 Å. At a charge of −1 the defect has the localised hole. 80% of its orbital is on one O, with 9% on another O nearby. The first O's 2 bonds to Ge, of 1.84 to 1.91 Å, lengthen by 0.12 Å, and its bond to Sr, of 2.42 Å, lengthens by 0.16 Å.", "At a charge of −1 the defect can capture an electron from the conduction-band bottom, which frees 2.22 eV. The atoms then move, by 3.1 amu^½ Å in mass-weighted distance, and give 1.28 eV to phonons, so the emission peaks at 0.94 eV. Of that relaxation, 0.40 eV is the correction for the cell's size, mostly for the ions' polarisation beyond it. The motion and its forces are only those within the cell. By the forces that set off that motion, the phonons' mean energy is 54 meV, and so the Huang–Rhys factor is 24. That makes the band 0.62 eV wide at half its height in the cold, and 0.70 eV at 300 K. The two states' parabolas cross 0.17 eV up, which is the classical barrier to capture without light. Any error in HSE06's gap passes into these energies. Stiff modes rule the phonons' mean energy, so the Huang–Rhys factor is a lower bound. The electron is taken from its band's edge, though by this method it first traps itself in this crystal, by 0.45 eV, which would lower the zero-phonon line by as much. In our tests in GaN, this method's emission peaks were 0.15 to 0.9 eV too low.", "These further numbers aren't settled. A state at a charge of +2 isn't counted, since this method can't put a further, loosely held hole on the same footing as the trapped first one. If it is counted, then by r²SCAN's own states, at +2, +1, 0, −1 and −2, without the trapped one, (+2/+1) lies 0.34 eV above the valence-band top.", "At a charge of +1, but for the move of the valence-band top to HSE06's, holes are bound hardly more deeply than in the perfect crystal, if at all, and may lie on the host. So that charge isn't counted. At a charge of 0 the second hole comes out 1.72 eV less deep than the first, but from plain r²SCAN, which tends to spread such carriers. So that charge may well lie lower, and its energy and levels aren't settled. By this method a hole also traps itself in the perfect crystal, by 0.89 eV, so no more than the rest of its depth binds it to the defect. Whether a charge more positive than 0 is stable isn't known, since that turns on an energy that this method can't give.", "These numbers aren't settled, and are only for information. With the Fermi level at the valence-band top, the formation energy came out at 2.75 eV at a charge of +1 and 3.91 eV at 0. Counted from the valence-band top, the runs put the level (+1/0) at 1.16 eV and the level (0/−1) at 1.19 eV.", "O₂ is taken as no richer than at 1000 K and 1 bar, and all else is at 0 K. With the Fermi level less than 1.13 eV below the conduction-band bottom its energy is below zero, so it would form until it had pushed the Fermi level back."]}, "run_times": {"this_property": ["Our DFT code, r²SCAN single point, 8 runs: from 11 s (9 atoms, 81 k-points) to 90 s (72 atoms, 1 k-point, spin-polarised) on 4 vCPUs, summing to 5.8 min.", "Our DFT code, HSE06 single point with band energies (9 atoms, 4×4×4 k-mesh, bands at 1 k-point): 19 s on 16 vCPUs (AMD EPYC).", "Our DFT code, r²SCAN single point with band energies, 2 runs (9 atoms, 6×6×6 k-mesh): 9 s (bands at 18 k-points) and 11 s (bands at 4 k-points) on 4 vCPUs.", "Our DFT code, r²SCAN DFPT Γ-point phonons, permittivity and Born charges with their ground state (9 atoms, 81 k-points, further k-points of its own for the field's response): 14 s on 16 vCPUs (AMD EPYC).", "pydefect, finite-size charge corrections, 26 runs: 1 to 4 s each on 4 vCPUs (AMD EPYC), summing to 66 s.", "Its runs, timed or not, include those on the perfect crystal, and any on an element, but not those behind its hull of competing phases."]}}